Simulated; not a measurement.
{"formula": "PdAu3In2", "space_group": "C2/m", "property": "orbital make-up of the electronic states", "method": {"name": "r²SCAN, with Löwdin's projections of the states", "program": "our DFT code", "known_error": "In our tests on 61 crystals, our DFT code and VASP agreed within 0.05 eV on a centre and 1 point on a share nine times in ten, but another choice of orbitals often changes a share by 10 to 60% of itself, and typically moves a centre by 0.1 eV, or by 0.3 for an early metal's d and 0.7 for a metal's p."}, "notes": ["Our DFT code projects the states on free atoms' orbitals, made orthogonal by Löwdin's method, and our own script averages over energy, so counts and shares are approximate.", "A shell's centre is the mean energy of the middle 80% of its filled states, over all its element's atoms, and its marks are the means around their 10% and 90% points. Its count includes its share of the bonds, so a formally empty shell has one too.", "Energies are from the Fermi level, and states are counted down to −12 eV, or −17 for In 5s and In 5p. A shell may have gaps between its marks, so its centre is a mean and needn't be a level. Weight in a distant band can pull a mark far out, and the centre too.", "Densities of states are of both spins, and are converged to about 5%, except beside narrow peaks and in dips. Those at the Fermi level are averaged over about 0.1 eV, so beside a steep edge they take in its tail.", "The rest of the states lies in shells that aren't named, such as most elements' outer s, or in no orbital, as between the atoms. Most metals' empty p shells aren't projected on, so their neighbours' counts and shares take in part of that weight.", "These states are calculated without spin–orbit coupling, which would split Au 5d and In 5p."], "values": {"filled_shells": {"Pd 4d": {"electrons_per_atom": 9.4, "centre_eV": -3.23, "lower_mark_eV": -4.7, "upper_mark_eV": -2.0}, "Au 5d": {"electrons_per_atom": 9.7, "centre_eV": -4.5, "lower_mark_eV": -6.2, "upper_mark_eV": -2.8}, "In 5s": {"electrons_per_atom": 1.2, "centre_eV": -5.98, "lower_mark_eV": -9.0, "upper_mark_eV": -1.0}, "In 5p": {"electrons_per_atom": 2.1, "centre_eV": -3.91, "lower_mark_eV": -7.8, "upper_mark_eV": -0.6}}, "states_at_the_fermi_level_per_eV_per_atom": 0.28, "mean_states_per_eV_per_atom_in_ranges_from_the_fermi_level": {"−1.5 to 0 eV": 0.33, "−0.3 to 0 eV": 0.31, "0 to 0.3 eV": 0.29, "0 to 1.5 eV": 0.29}, "shares_at_the_fermi_level_percent": {"In 5p": 36, "Au 5d": 14, "In 5s": 13, "Pd 4d": 9, "the rest": 28}, "states_at_the_fermi_level_per_eV_per_atom_of_its_element": {"Pd 4d": 0.16, "Au 5d": 0.076, "In 5s": 0.11, "In 5p": 0.3}}, "structure": {"cell": {"a": 13.43, "b": 3.632, "c": 10.074, "beta": 112.97}, "sites": [["Pd", "4i", 0.1161, 0, 0.0597], ["Au", "4i", 0.069, 0, 0.4013], ["Au", "4i", 0.281, 0, 0.6344], ["Au", "4i", 0.39, 0, 0.3615], ["In", "4i", 0.2146, 0, 0.8642], ["In", "4i", 0.4991, 0, 0.1594]], "relaxed_in": "r²SCAN", "starting_structure": "a calculated one from the Alexandria database"}, "ground_state": {"method": "r²SCAN", "program": "our DFT code", "energy_above_hull_meV_per_atom": 76, "magnetic_order": "none"}, "notes_on_the_results": {"notes": ["Within 1.5 eV of the Fermi level the density of states, per eV and atom and averaged over about 0.1 eV, is highest (0.40) at the lower end of that range. Within 1.5 eV of the Fermi level it is lowest (0.27) at +0.70 eV."]}, "run_times": {"this_property": ["Our DFT code, r²SCAN single point with density of states (12 atoms, 11×11×11 k-mesh, 19×19×19 k-mesh for the density of states): 3.0 min on 16 vCPUs (AMD EPYC)."]}}